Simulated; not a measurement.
{"film": "amorphous InGaZnO₄ of low density (5.53 g/cm³)", "defect": "two H in an oxygen vacancy", "method": "Plane-wave PAW DFT in VASP 6.6.1, with the potentials In_d, Ga_d_GW, Zn, O and H, at 450 eV, in a periodic amorphous cell of about 72 metal atoms, made self-consistent at the one k-point (¼, ¼, ¼). Each run begins with a rough one in PBEsol, which in a charged cell gives a BRMIX warning, as it starts from neutral atoms. Every run is a single point at a structure that r²SCAN relaxed in our DFT code, in a cell that a learned potential had quenched. A defect's structure is a minimum from a search about one site. It needn't be the lowest there, nor its charge the stable one. The cell has one defect for about 100 O, and a uniform background cancels any charge. Its O are matched to the perfect film's by the least movement, which also names any vacant site, and a distance from the defect is from the nearest of that site and its H. r²SCAN and LAK are meta-GGAs, and HSE06 is a screened hybrid. A quadrupole coupling, as NMR sees it, is C_Q = eQV_zz/h, where V_zz is the largest principal value in size of the electric field gradient at the nucleus, with the atoms at rest and no spin. η is that tensor's asymmetry, from 0 to 1, and near 1 the sign of C_Q means little. Q is 2.85783 for ²H, −25.58 for ¹⁷O, 772 for ¹¹⁵In, 107 for ⁷¹Ga and 122 for ⁶⁷Zn, in mb (Pyykkö, Mol. Phys. 116, 1328, 2018), the last good to 8%. The cores are frozen, so their polarisation is left out. The atoms described are any H, any hydroxyl's O, the nearest metal to any H on metal and, where electrons are trapped, the nearby metal or pair of metals whose spheres gain most s electrons in r²SCAN. Beside an H, those must also match the metals that hold the electrons in our DFT code. If that leaves no O or no metal, the most changed one is added, which is that within 4 Å whose 1s level the defect moves most, up or down. In, Ga and Zn count as bonded to O within 2.65, 2.35 and 2.5 Å, and to H within 2.45, 2.2 and 2.25, and H to O within 1.3.", "film's_making": "The film is modelled by 8 cubic, periodic and stoichiometric cells of 168 atoms, with no surface and no hydrogen of their own. A learned potential cooled each from a melt, at 10 K/ps from 1,900 to 700 K, in a swollen box that it then released, which left it less dense, with wider voids. r²SCAN relaxed the cells to zero pressure, though a cube keeps a shear stress of about 1 GPa, and aged them: it put a vacancy (neutral, and +2) or a proton at each O, or a hydride beside each metal atom, relaxed, undid that and relaxed again, and kept any form that was over 0.04 eV lower with no O–O or metal–metal bond. A wider search can still find lower ones. A sputtered or ALD film isn't made so, and its structure may differ.", "known_errors": "Against PySCF's r²SCAN with all electrons in 11 small molecules, the gradients at In, Ga and Zn were on average 10 to 12% too small with the usual potentials, and 2 to 4% with semicore ones, which free the next s and p shells. With either they were about 4% too small at O, and 3% too large at H. In four cells of amorphous InGaZnO₄, semicore potentials raised In's by 10%, Ga's by 9% and Zn's by 4%. No value here is corrected for that. In five defects' cells with the usual potentials, a cutoff of 600 eV or four k-points moved an element's in r²SCAN by under 1% on average. No larger cell was tried, and no second code has repeated a film.", "lab_check": "Against seven measured couplings of Zn, Ga and O in crystalline oxides and hydroxides, r²SCAN's median miss was 20%, which misses our bar of 15%, LAK's 20% and HSE06's 18%. r²SCAN's were 20 to 26% too small at three Ga, 43% at the one Zn, and up to 17% too large at three O. With semicore potentials, which we tried afterwards, its median miss was 18%. We found none at In or H, or in a film.", "series": "Quadrupole couplings: pairs of H in oxygen vacancies in amorphous InGaZnO₄ of low density (5.53 g/cm³)", "cell": {"name": "cell 6, site 156", "atoms_with_no_defect": "In24 Ga24 Zn24 O96", "side_Å": 13.27, "film's_density_g/cm³": 5.53}, "charge": "+2", "hydrogen_is": "one H on metal and a hydroxyl", "metals_about_the_vacant_site_in_the_perfect_film": "In4", "atoms_within_4_Å_of_the_defect_or_described_below,_by_their_numbers_in_this_cell,_xyz_in_Å": "the vacant site: 0.09 0.10 -0.50; H 167: 0.00 0.00 0.00; H 168: -3.04 -0.72 1.44; O 107: -2.15 -0.62 1.02; O 125: -4.87 -0.35 1.68; In 22: -0.33 -1.72 0.76; O 131: -0.77 1.20 -1.90; In 19: 0.68 1.28 1.37; In 5: -2.08 0.95 -0.35; O 117: 1.12 -0.71 2.12; In 23: 1.24 1.68 -2.18; O 101: 1.95 1.88 -0.19; Zn 62: -5.22 -2.20 1.06; O 142: -1.13 2.30 0.90; O 94: 1.79 -2.34 0.06; O 116: -4.08 0.93 -0.87; Ga 39: -5.48 0.88 0.45; O 133: -0.72 -2.92 -0.89; O 120: -4.46 -3.38 2.41; O 102: -4.71 -2.53 -0.77; Zn 52: -5.73 -0.33 3.38; Ga 33: 2.72 -1.43 1.38; O 127: -1.00 -3.47 1.75; Zn 50: -2.62 -3.93 2.87; In 8: -4.70 -0.82 -1.88; O 113: 3.14 0.78 -2.56; Zn 61: 2.81 -2.36 -1.55; Zn 58: -1.39 2.17 -3.41; Zn 56: 3.83 1.12 -0.61; O 157: -5.02 -1.54 4.70; O 158: 1.15 2.36 3.01", "about_this_form": ["The perfect film here is a lower form of the cell, to which the search for this defect led."], "nuclei": [{"nucleus": "²H of atom 167", "is": "an H on metal", "neighbours_(and_how_many_O_each_metal_has)": "In at 1.91 Å (5 O), In at 2.00 Å (4 O), In at 2.32 Å (4 O); nearest O at 2.38 and 2.46 Å", "C_Q_MHz": {"r²SCAN": 0.03, "LAK": 0.031, "HSE06": 0.031}, "η": {"r²SCAN": 0.56, "LAK": 0.57, "HSE06": 0.54}}, {"nucleus": "²H of atom 168", "is": "a hydroxyl's H", "neighbours_(and_how_many_O_each_metal_has)": "nearest O at 0.981 and 1.88 Å; its O has In at 2.08 Å (4 O), In at 2.15 Å (5 O)", "C_Q_MHz": {"r²SCAN": 0.247, "LAK": 0.247, "HSE06": 0.248}, "η": {"r²SCAN": 0.06, "LAK": 0.06, "HSE06": 0.06}}, {"nucleus": "¹⁷O of atom 107", "is": "a hydroxyl's O", "neighbours_(and_how_many_O_each_metal_has)": "In at 2.08 Å (4 O), In at 2.15 Å (5 O); H at 0.981 Å", "from_the_defect_Å": 0.98, "in_the_perfect_film": "Zn at 1.94 Å (4 O), In at 2.07 Å (5 O), In at 2.08 Å (6 O)", "moved_from_there_Å": 0.47, "in_the_perfect_film_in_r²SCAN": {"C_Q_MHz": 4.6, "η": 0.2}, "C_Q_MHz": {"r²SCAN": 6.3, "LAK": 5.97, "HSE06": 6.55}, "η": {"r²SCAN": 0.82, "LAK": 0.94, "HSE06": 0.79}}, {"nucleus": "¹¹⁵In of atom 22", "is": "the nearest metal to an H on metal", "neighbours": "O at 2.08, 2.12, 2.15, 2.22 and 2.31 Å; H at 1.91 Å; nearest metal Zn at 3.12 Å", "from_the_defect_Å": 1.91, "in_the_perfect_film": "O at 2.08, 2.08, 2.15, 2.22, 2.24 and 2.30 Å; nearest metal Zn at 3.08 Å", "moved_from_there_Å": 0.23, "in_the_perfect_film_in_r²SCAN": {"C_Q_MHz": 112, "η": 0.3}, "C_Q_MHz": {"r²SCAN": -178, "LAK": -178, "HSE06": -189}, "η": {"r²SCAN": 0.51, "LAK": 0.53, "HSE06": 0.47}}], "other_atoms_within_4_Å": {"columns": "the atom (and its neighbours), its distance from the defect in Å, C_Q in MHz in the perfect film in r²SCAN, the same here in r²SCAN, LAK and HSE06, and η here in r²SCAN", "rows": ["O 125 (GaZn2) 1.88 4.16 -2.97 -2.80 -3.07 0.94", "O 131 (In2Zn) 1.98 2.35 -5.26 -4.96 -5.53 0.73", "In 19 (4 O and 1 H, was 5 O) 2.00 -149 -211 -209 -222 0.69", "In 5 (4 O and 1 H, was 5 O) 2.32 276 267 262 279 0.69", "O 117 (In2GaZn) 2.50 2.53 3.10 3.02 3.11 0.10", "In 23 (5 O, was 6 O) 2.57 291 334 329 352 0.41", "O 101 (In3Zn) 2.59 -1.75 -2.24 -2.09 -2.38 0.59", "Zn 62 (4 O) 2.66 14.9 -10.1 -10.4 -10.5 0.90", "O 142 (In2Ga) 2.72 4.65 5.15 4.79 5.30 0.18", "O 94 (InGaZn2) 2.95 4.05 3.95 3.65 4.11 0.26", "O 116 (In2Ga) 3.02 4.84 4.97 4.65 5.16 0.29", "Ga 39 (4 O) 3.07 15.0 15.9 16.1 16.8 0.84", "O 133 (InGaZn2) 3.14 -4.00 -3.22 -3.02 -3.36 0.82", "O 120 (Zn4) 3.17 1.67 -2.24 -2.11 -2.32 0.94", "O 102 (InZn2) 3.30 4.99 4.36 3.95 4.62 0.21", "Zn 52 (4 O) 3.35 26.1 24.2 24.7 24.5 0.28", "Ga 33 (4 O) 3.37 20.7 19.6 19.5 20.3 0.36", "O 127 (InGaZn2) 3.44 1.97 2.86 2.66 2.98 0.12", "Zn 50 (4 O) 3.54 23.2 25.6 26.3 26.0 0.14", "In 8 (5 O) 3.71 253 225 224 238 0.51", "O 113 (In2Zn2) 3.74 1.47 1.08 1.02 1.11 0.31", "Zn 61 (4 O) 3.81 27.1 26.3 27.0 26.9 0.59", "Zn 58 (4 O) 3.86 34.0 -21.0 -21.1 -22.0 0.94", "Zn 56 (4 O) 3.87 -20.6 -21.9 -22.2 -22.9 0.61", "O 157 (GaZn2) 3.90 5.43 5.38 4.97 5.53 0.55", "O 158 (In2Zn) 4.00 5.46 5.25 4.80 5.50 0.50"]}, "run_times": ["r²SCAN ground state, with core levels and field gradients, in VASP, 2 runs (168 to 169 atoms): 744 to 822 s each on 16 vCPUs (AMD EPYC, Intel Xeon).", "LAK ground state, with core levels and field gradients, in VASP (169 atoms): 905 s on 16 vCPUs (AMD EPYC).", "HSE06 ground state, with core levels and field gradients, in VASP (169 atoms): 2,578 s on 16 vCPUs (Intel Xeon)."]}